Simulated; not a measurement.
{"formula": "PbAs2O6", "space_group": "P-31m", "property": "elastic stiffness", "method": {"name": "r²SCAN, from the stresses under strains of about 1% with the atoms relaxed, at 0 K", "program": "dft", "known_error": "In our tests of r²SCAN on semiconductors and insulators without moments, the bulk modulus was typically 6% from the measured one (167 crystals), and the shear modulus 4%, mostly too high (57)."}, "notes": ["The constants are the independent ones, in Voigt's notation, with x along a and y in the plane of a and b.", "The first three moduli are a polycrystal's, as Hill's means of Reuss's and Voigt's bounds, and they give the sound speeds and the Debye temperature. The hydrostatic bulk modulus is a single crystal's, in the limit of zero pressure. The minimum conductivity is Cahill's estimate of what vibrations alone would carry in the same solid fully disordered, at high temperature, and isn't the crystal's.", "An elastically stable crystal can still have unstable vibrations.", "The values leave out spin–orbit coupling.", "The remaining notes are on the crystal's structure and ground state.", "The gap in r²SCAN is typically 20 to 30% too narrow, by our tests.", "With spin–orbit coupling a gap in r²SCAN is usually too narrow, so it needn't be nearer the real one than the gap without."], "structure": {"cell": {"a": 4.889, "c": 5.528}, "sites": [["Pb", "1a", 0, 0, 0], ["As", "2d", "1/3", "2/3", 0.5], ["O", "6k", 0.3841, 0, 0.3127]], "relaxed_in": "r²SCAN", "starting_structure": "a calculated one from the Materials Project"}, "values": {"bulk_modulus_GPa": 130, "shear_modulus_GPa": 61.9, "young_modulus_GPa": 160, "poisson_ratio": 0.29, "elastically_stable": true, "elastic_constants_GPa": {"C11": 289, "C12": 115, "C13": 67.4, "C33": 158, "C44": 45.9, "C15": 20.8}, "density_g_per_cm3": 6.57, "hydrostatic_bulk_modulus_GPa": 122, "bulk_modulus_bounds_GPa": [122, 137], "shear_modulus_bounds_GPa": [55.7, 68.1], "universal_anisotropy_index": 1.2, "bulk_over_shear_modulus": 2.09, "young_moduli_along_x_y_z_GPa": [214, 214, 136], "linear_compressibilities_along_x_y_z_per_TPa": [1.66, 1.66, 4.9], "longitudinal_sound_speed_km_per_s": 5.68, "transverse_sound_speed_km_per_s": 3.07, "mean_sound_speed_km_per_s": 3.42, "debye_temperature_K": 437, "minimum_lattice_thermal_conductivity_W_per_m_K": 1.2}, "measured": ["Measured: density 6.42 g/cm³ (288 K, specific gravity 15/15 C, crystalline salt)."], "ground_state": {"method": "r²SCAN", "program": "dft", "energy_above_hull_meV_per_atom": 0, "magnetic_order": "none"}, "run_times": {"this_property": ["r²SCAN relaxation in a fixed cell for the elastic constants, 5 runs (9 atoms, 6×6×6 k-mesh): from 9 s (1 step) to 55 s (4 steps) on 4 vCPUs, summing to 2.2 min."]}}